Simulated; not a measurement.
{"formula": "CeGaSe2", "space_group": "P2_1/m", "property": "orbital make-up of the electronic states", "method": {"name": "r²SCAN, with Löwdin's projections of the states", "program": "our DFT code", "known_error": "In our tests on 61 crystals, our DFT code and VASP agreed within 0.05 eV on a centre and 1 point on a share nine times in ten, but another choice of orbitals often changes a share by 10 to 60% of itself, and typically moves a centre by 0.1 eV, or by 0.3 for an early metal's d and 0.7 for a metal's p."}, "notes": ["Our DFT code projects the states on free atoms' orbitals, made orthogonal by Löwdin's method, and our own script averages over energy, so counts and shares are approximate.", "A shell's centre is the mean energy of the middle 80% of its filled states, over all its element's atoms, and its marks are the means around their 10% and 90% points. Its count includes its share of the bonds, so a formally empty shell has one too.", "Energies are from the valence-band top, and states are counted down to −12 eV, or −17 for Ce 5d, Ga 4s, Ga 4p and Se 4p. A shell may have gaps between its marks, so its centre is a mean and needn't be a level. Weight in a distant band can pull a mark far out, and the centre too.", "The shares of the highest filled and the lowest empty state are means over any states that are degenerate with them. Those within 0.3 eV can differ, since a flatter band nearby can outweigh that state.", "The rest of the states lies in shells that aren't named, such as most elements' outer s, or in no orbital, as between the atoms. Most metals' empty p shells aren't projected on, so their neighbours' counts and shares take in part of that weight.", "The d shell of Ce is wide enough to take in part of the neighbours' states, so its weight in the filled states can be too high.", "These states are calculated without spin–orbit coupling, which would split Ce 4f and Se 4p.", "The remaining notes are on the crystal's structure and ground state.", "r²SCAN leaves the 4f electron of trivalent Ce at the Fermi level, which can make an insulator a metal. A partly filled 4f shell has several states in r²SCAN, and a calculation can end in one that is up to 0.1 eV per atom above the lowest.", "r²SCAN can choose the wrong magnetic order, or give one to a crystal that really has none."], "caution": "The crystal's structure or ground state is in some doubt; see the notes after the results.", "structure": {"cell": {"a": 5.903, "b": 4.287, "c": 8.257, "beta": 110.31}, "sites": [["Ce", "2e", 0.1461, 0.25, 0.2942], ["Ga", "2e", 0.2841, 0.25, 0.8105], ["Se", "2e", 0.7083, 0.25, 0.4237], ["Se", "2e", 0.7294, 0.25, 0.9274]], "relaxed_in": "r²SCAN", "starting_structure": "a calculated one from the Alexandria database"}, "values": {"filled_shells": {"Ce 5d": {"electrons_per_atom": 1.9, "centre_eV": null, "lower_mark_eV": null, "upper_mark_eV": -1.1}, "Ce 4f": {"electrons_per_atom": 1.2, "centre_eV": -0.25, "lower_mark_eV": -2.0, "upper_mark_eV": 0.0}, "Ga 4s": {"electrons_per_atom": 1.5, "centre_eV": -4.94, "lower_mark_eV": -8.1, "upper_mark_eV": -1.0}, "Ga 4p": {"electrons_per_atom": 1.4, "centre_eV": null, "lower_mark_eV": null, "upper_mark_eV": -1.4}, "Se 4p": {"electrons_per_atom": 4.5, "centre_eV": -3.03, "lower_mark_eV": -5.3, "upper_mark_eV": -1.5}}, "shares_within_0.3_eV_of_the_valence_band_top_percent": {"Ce 4f": 95, "Se 4p": 2, "Ce 5d": 1, "Ga 4p": 1}, "shares_within_0.3_eV_of_the_conduction_band_bottom_percent": {"Ce 4f": 94, "Ce 5d": 2, "Ga 4p": 1, "Se 4p": 1, "the rest": 1}, "shares_of_the_highest_filled_state_percent": {"Ce 4f": 93, "Se 4p": 3, "Ce 5d": 2, "Ga 4p": 1}, "shares_of_the_lowest_empty_state_percent": {"Ce 4f": 87, "Ce 5d": 6, "Ga 4p": 5, "the rest": 2}}, "ground_state": {"method": "r²SCAN", "program": "our DFT code", "energy_above_hull_meV_per_atom": 63, "magnetic_order": "antiferromagnetic", "kind_of_order_is_decided_in_this_method": false}, "notes_on_the_results": {"notes": ["Part of Ce 5d lies far down, among the s bands, which pull its lower mark down to −10.6 eV, and can pull its centre too, which comes out at −3.56 eV, so neither is given as a value.", "Part of Ga 4p lies far down, among the s bands, which pull its lower mark down to −13.2 eV, and can pull its centre too, which comes out at −4.63 eV, so neither is given as a value.", "The remaining notes are on the crystal's structure and ground state.", "The magnetic order is undecided, since the states that were compared may fill their orbitals differently.", "In its magnetic order, a distortion shifts atoms by up to 0.02 Å, which is averaged out in the structure that is given.", "Beside the open 4f shell of trivalent Ce, the gap in r²SCAN usually opens at the 4f levels, and one of this size was typically a third of HSE06's in our tests."]}, "run_times": {"this_property": ["Our DFT code, r²SCAN single point with density of states (16 atoms, 96 k-points, 490-point k-mesh for the density of states, spin-polarised): 6.2 min on 16 vCPUs (AMD EPYC)."]}}